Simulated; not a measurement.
{"conductor": "NiAl (CsCl type)", "boundary": "Σ5 (310)[001] symmetric tilt boundary", "disorientation_deg": 36.9, "guest": "N as an interstitial", "series": ["The resistance that guests add to the Σ5 (310)[001] symmetric tilt boundary of NiAl (CsCl type)", "The resistance that N adds to conductors' grain boundaries"], "method": "Landauer transmission at zero bias between two semi-infinite perfect crystals, from plane-wave PAW DFT in our DFT code, in r²SCAN, PBEsol and LAK (the meta-GGA of Lebeda, Aschebrock and Kümmel), all on one structure. The junction's potential comes from a slab of 111 atoms, with about 15 Å or more of each crystal, k-points that span 38 Å or more, a Gaussian smearing of 0.1 eV and no search for lower electronic states. The program then solved that slab again with Fermi–Dirac occupations at 300 K, on k-points that it chose for an error of 1% in the resistance (384 inequivalent ones in r²SCAN, where the table of runs counts the first run's). Each crystal's potential comes from a bulk run of its own. The plane waves fade out smoothly around 510 eV in r²SCAN, 480 eV in PBEsol and 570 eV in LAK. The conductance per area, G, is averaged over the electrons' energies at 300 K, with the atoms at rest, and is summed over 791 inequivalent k-points in r²SCAN, which the program refined. With G₁ and G₂ the perfect crystals' ballistic conductances, the specific resistance is 1/G − (1/G₁ + 1/G₂)/2, a formula that takes the arriving electrons' directions to be randomised. 1 fΩ m² is 10⁻¹⁵ Ω m². Those sizes and methods are of the cell with 3.86 guests per nm². The clean boundary has the same cutoffs, in its own repeat.", "structure_found_by": "The clean boundary is flat, ordered and at 0 K. 664 trials on interatomic potentials, ranked by the learned potential PET-MAD, proposed its forms, at the crystal's own composition. r²SCAN relaxed the best in a periodic bicrystal, whose boundaries are about 13 Å apart, and this is the lowest that ended soundly, or the simplest that ties with it. It was then set between two perfect crystals at r²SCAN's lattice, which were held at the offset of that bicrystal's grains, and r²SCAN relaxed the 19 Å between them again, in a slab with about 7 Å or more of each. At 1.29 guests per nm², a learned potential proposed the guest's sites, r²SCAN relaxed 6 of them, and the lowest sound one was taken. Each denser cell starts from that site in a smaller repeat, with no new search, so it needn't be the lowest form at its coverage, and whether it would form wasn't calculated. Every cell was relaxed as a bicrystal with guests at one of its two boundaries, whose grains could part and slide, and then between perfect crystals as the clean one was. The guests are an ordered array, and not a random one. The dilute guest had no moment over 0.1 μB, so no cell has spin.", "tests": "On 15 ordered grain boundaries in 11 conductors, 25 Å of each crystal in the slab changed the resistance by at most 0.5%. Relaxing a region about 10 Å thicker around each of those boundaries changed its resistance by at most 2%. As a second code, SIESTA with TBtrans repeated 200 of our smaller ordered boundaries in PBEsol, on the same structures and by the same formula. Of those, 95 had a guest, and 183 were drawn at random. It gave no result on 2 more. Our DFT code's whole resistance differed from SIESTA's by a median 1.3%, and by at most 20%. In seven null tests, in which the guest was the host's own atom in a shaken supercell, the resistance came within 1.5% of the clean boundary's, and our margin for a real change is twice that. Without the refined run, what the guests add in the main method moved by a median 0.2% of the clean boundary's resistance, and by at most 3%, in 51 cells of 19 cases. A null test at copper's coherent twin was then 3.6% off, so without that run the margin is 7% at a boundary that reflects under a tenth.", "lab_check": "We found no usable measurement of what a known amount of an impurity adds to a boundary's resistance. On elemental metals' clean boundaries this method missed its lab check, as in earlier studies, since real polycrystals resisted up to several times as much.", "the_dilute_site": {"about": "In r²SCAN, PBEsol and RPBE, on r²SCAN's structures, scaled to each method's lattice, at a fixed length and at 0 K. A negative energy favours the boundary over the guest's lowest such site in the bulk. In 20 tests, twice the area moved such an energy by about 0.04 eV on average (3 to 6% of the mean size), and by 0.2 eV at most. The lab check above isn't of these energies.", "sort": "an added atom", "distance_from_the_boundary's_plane_A": 0.6, "segregation_energy_eV": {"r²SCAN": -1.37, "PBEsol": -1.24, "RPBE": -1.25}}, "by_coverage": [{"guests_per_nm2": 1.29, "guests'_spacing_along_their_rows_and_between_those_A": [8.6, 9.0], "results": {"r²SCAN": {"specific_resistance_fOhm_m2": 0.721, "conductance_per_fOhm_m2": 0.5813, "perfect_crystal's_ballistic_conductance_per_fOhm_m2": 1.0, "percent_of_channels_reflected": 41.9, "program's_estimate_of_the_k_sum's_error_in_the_conductance_percent": 0.9}, "PBEsol": {"specific_resistance_fOhm_m2": 0.696, "conductance_per_fOhm_m2": 0.5917, "perfect_crystal's_ballistic_conductance_per_fOhm_m2": 1.01, "percent_of_channels_reflected": 41.2, "program's_estimate_of_the_k_sum's_error_in_the_conductance_percent": 0.9}, "LAK": {"specific_resistance_fOhm_m2": 0.758, "conductance_per_fOhm_m2": 0.5679, "perfect_crystal's_ballistic_conductance_per_fOhm_m2": 0.997, "percent_of_channels_reflected": 43.1, "program's_estimate_of_the_k_sum's_error_in_the_conductance_percent": 0.8}}, "clean_boundary's_specific_resistance_fOhm_m2": {"r²SCAN": 0.574, "PBEsol": 0.556, "LAK": 0.594}, "added_resistance_fOhm_m2": {"r²SCAN": 0.147, "PBEsol": 0.14, "LAK": 0.164}, "added_as_percent_of_the_clean": {"r²SCAN": 26, "PBEsol": 25, "LAK": 28}, "agreement": "All 3 methods with a value have it raise the resistance, by 25% to 28%.", "in_r²SCAN": {"guest's_neighbours_within_1.25_times_its_shortest_bonds_A": {"Al": [1.81, 1.83, 2.02], "Ni": [2.03, 2.03]}, "widening_over_the_clean_boundary_A": 0.03, "grains'_slide_from_the_start_A": 0.18, "largest_change_in_a_distance_under_3.5_A_from_the_start_A": 0.08, "guest's_Bader_charge_e": "left out, as the program doubted its basins"}}, {"guests_per_nm2": 3.86, "guests'_spacing_along_their_rows_and_between_those_A": [2.9, 9.0], "doubts": ["Some of these results are doubtful; see the notes after them."], "results": {"r²SCAN": {"specific_resistance_fOhm_m2": 0.928, "conductance_per_fOhm_m2": 0.5187, "perfect_crystal's_ballistic_conductance_per_fOhm_m2": 1.0, "percent_of_channels_reflected": 48.1, "program's_estimate_of_the_k_sum's_error_in_the_conductance_percent": 0.7}, "PBEsol": {"specific_resistance_fOhm_m2": 0.887, "conductance_per_fOhm_m2": 0.5317, "perfect_crystal's_ballistic_conductance_per_fOhm_m2": 1.01, "percent_of_channels_reflected": 47.2, "program's_estimate_of_the_k_sum's_error_in_the_conductance_percent": 0.7}, "LAK": {"specific_resistance_fOhm_m2": 0.993, "conductance_per_fOhm_m2": 0.5009, "perfect_crystal's_ballistic_conductance_per_fOhm_m2": 0.997, "percent_of_channels_reflected": 49.8, "program's_estimate_of_the_k_sum's_error_in_the_conductance_percent": 0.7}}, "clean_boundary's_specific_resistance_fOhm_m2": {"r²SCAN": 0.574, "PBEsol": 0.556, "LAK": 0.594}, "added_resistance_fOhm_m2": {"r²SCAN": 0.354, "PBEsol": 0.331, "LAK": 0.399}, "added_as_percent_of_the_clean": {"r²SCAN": 62, "PBEsol": 60, "LAK": 67}, "agreement": "All 3 methods with a value have it raise the resistance, by 60% to 67%.", "in_r²SCAN": {"guest's_neighbours_within_1.25_times_its_shortest_bonds_A": {"Al": [1.84, 1.89, 1.92], "Ni": [2.0, 2.0]}, "widening_over_the_clean_boundary_A": 0.11, "grains'_slide_from_the_start_A": 0.66, "largest_change_in_a_distance_under_3.5_A_from_the_start_A": 0.67, "guest's_Bader_charge_e": "left out, as the program doubted its basins"}, "notes_on_the_results": {"doubts": ["From its start at the searched site the grains slid by 0.7 Å, and neighbours' distances changed by up to 0.7 Å. So the boundary has changed its form, and the added resistance includes that."]}}], "the_boundary": {"about": "In r²SCAN, for the clean boundary in the periodic bicrystal. A bond joins unlike atoms within 3.1 Å. An atom is disturbed if its neighbours lie, as a root mean square, over a tenth of the shortest bond from their places in either grain.", "lattice_constants_A": [2.864, 2.864, 2.864], "energy_J_m2": 1.22, "excess_volume_A3_per_A2": 0.39, "repeat's_area_A2": 25.9, "the_boundary's_plane_is": "a mirror", "disturbed_atoms_per_nm2": 38.6, "net_bonds_missing_per_nm2": 15.4, "shortest_distances_A": {"bicrystal": {"Al–Al": 2.55, "Al–Ni": 2.41, "Ni–Ni": 2.36}, "bulk": {"Al–Al": 2.86, "Al–Ni": 2.48, "Ni–Ni": 2.86}}}, "structure_at_3.86_guests_per_nm2": {"guest's_place_among_the_atoms_between_counted_from_0": 20, "repeat_in_the_plane_A": [[2.8638, 0.0, 0.0], [0.0, 9.056, 0.0]], "lower_crystal": {"fills_the_heights_below_A": 3.37, "vectors_A": [[2.8638, 0.0, 0.0], [0.0, 9.056, 0.0], [0.0, -2.7168, 0.9056]], "atoms_A": [["Ni", 0.001, -0.009, 6.539], ["Al", 1.433, -0.914, 8.35]]}, "atoms_between_A": [["Al", 1.433, 3.617, 3.817], ["Ni", 0.001, 8.134, 3.816], ["Al", 1.433, 0.894, 4.722], ["Ni", 0.001, 5.424, 4.725], ["Al", 1.433, 7.237, 5.642], ["Ni", 0.001, 2.712, 5.607], ["Ni", 0.001, 0.015, 6.538], ["Al", 1.433, 4.523, 6.548], ["Ni", 0.001, 6.329, 7.466], ["Al", 1.433, 1.831, 7.436], ["Al", 1.433, 8.163, 8.319], ["Ni", 0.001, 3.63, 8.373], ["Ni", 0.001, 0.92, 9.247], ["Al", 1.433, 5.421, 9.296], ["Ni", 0.001, 7.285, 10.119], ["Al", 1.433, 2.732, 10.18], ["Al", 1.433, 0.041, 11.046], ["Ni", 0.001, 4.492, 11.273], ["Al", 1.433, 6.578, 11.899], ["Ni", 0.001, 1.762, 11.884], ["N", 1.433, 4.88, 12.62], ["Ni", 0.001, 8.262, 12.883], ["Al", 1.433, 3.125, 13.326], ["Ni", 0.001, 1.302, 14.307], ["Al", 1.433, 5.603, 14.398], ["Al", 1.433, 8.381, 14.971], ["Ni", 0.001, 3.825, 15.361], ["Ni", 0.001, 6.562, 16.072], ["Al", 1.433, 2.022, 16.133], ["Ni", 0.001, 0.168, 16.86], ["Al", 1.433, 4.772, 17.089], ["Al", 1.433, 7.483, 17.881], ["Ni", 0.001, 2.939, 17.95], ["Al", 1.433, 1.094, 18.767], ["Ni", 0.001, 5.702, 18.855], ["Ni", 0.001, 8.372, 19.714], ["Al", 1.433, 3.858, 19.744], ["Al", 1.433, 6.585, 20.649], ["Ni", 0.002, 2.024, 20.585], ["Al", 1.433, 0.234, 21.525], ["Ni", 0.002, 4.765, 21.546], ["Al", 1.433, 2.941, 22.426], ["Ni", 0.002, 7.483, 22.462]], "upper_crystal": {"fills_the_heights_above_A": 22.893, "vectors_A": [[-2.8638, 0.0, 0.0], [0.0, -9.056, 0.0], [0.0, 2.7168, 0.9056]], "atoms_A": [["Ni", 0.002, -0.67, 19.723], ["Al", -1.43, 0.236, 21.535]]}}, "run_times": ["r²SCAN relaxation between two leads, in our DFT code, 3 runs (74 to 223 atoms): 13 to 22 s each on one H200.", "r²SCAN relaxation of a bicrystal and its third vector, in our DFT code, 2 runs (168 to 169 atoms): 10 to 17 s each on one H200.", "r²SCAN transmission in our DFT code, 3 runs (110 to 331 atoms): 107 to 1,685 s each on one H200.", "PBEsol transmission in our DFT code, 3 runs (110 to 331 atoms): 86 to 1,256 s each on one H200.", "LAK transmission in our DFT code, 3 runs (110 to 331 atoms): 125 to 2,309 s each on one H200.", "r²SCAN relaxation of a bicrystal and its third vector, in our DFT code, 2 runs (56 to 57 atoms): 34 to 140 s each on 16 vCPUs (AMD EPYC)."]}